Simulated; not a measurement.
{"reaction": "[TaCl(OH)₄(H₂O)] + Cl⁻ + H⁺ ⇌ [TaCl₂(OH)₃(H₂O)] + H₂O", "what": "Exchange of hydroxide, oxide or water for Cl⁻, and a proton, to give Ta(V) with 2 × chloride, at a net charge of 0", "ligand": {"name": "chloride", "as_a_neutral_molecule": "HCl", "SMILES_without_its_movable_protons,_and_with_its_donors_numbered": "[Cl-:1]"}, "about": "An equilibrium in water at 25 °C and infinite dilution, of the sort that decides what wet etches, cleans and polishes dissolve and keep in solution. A complex here has one central atom, and is given in its lowest form found, with whatever number of bound waters that has. Ions and ligands are crossed to fill series, so many of these species would really precipitate, polymerise or react further, or form too slowly to be seen, and none of that is considered.", "series": ["Exchange of hydroxide, oxide or water for Cl⁻, and a proton, to give M(V) with 2 × chloride, at a net charge of 0", "Exchange of hydroxide, oxide or water for L, with a charge of −1, and a proton, to give Ta(V) with 2 × L, at a net charge of 0", "Exchange of hydroxide, oxide or water for Cl⁻, and a proton, to give Ta(V) with n × chloride, at a net charge of 0", "Exchange of hydroxide, oxide or water for Cl⁻, and a proton, to give Ta(V) with 2 × chloride, at a net charge of q"], "method": {"solvent": "There are two models of the water, both inside a continuum. The fuller one gives each solute 12 explicit outer waters, beyond any that are bound to its centre. The other has no outer waters. The continuum has no hydrogen bonds, and hydrates small or highly charged ions too weakly, so without outer waters a reaction that neutralises charge is often too favourable by many powers of ten.", "structures": "The learned potential OrbMol-v2, with a cheap continuum and corrections from DFT, searched the number of bound waters, the donors, the protons' places, the shape and the conformation. The lowest forms were then relaxed in B3LYP-D4 by PySCF, in C-PCM water with SMD's radii, with def2-SVP on H to F, def2-TZVP on heavier atoms (less the main groups' f functions), and diffuse functions on N, chalcogens and halogens. They were ranked by their free energy in ωB97M-V, the main method, less 8 kJ/mol for each bound water, which is our estimate of its gain from outer waters. The lowest was given outer waters, as were any close second and any likely form with one or two more bound waters, which may last only among outer ones. The lowest of those was then taken, by that method and the potential's vibrations, or by DFT's own where those were in doubt. It's used in every method. The model with no outer waters uses the form from which that cluster was begun, which needn't be its own lowest. Except under its clusters, a species is described below as it is with no outer waters.", "outer_waters": "The learned potential searched about 250 arrangements of the outer waters on that form, and B3LYP-D4 relaxed the whole of the likeliest cluster in which the solute keeps its protons and ligands. Its vibrations are from one-sided differences of DFT's forces, less the potential's estimate of their anharmonic error. A solute X has the chemical potential of X(H₂O)₁₂, less that of (H₂O)₁₂ at a twelfth of the liquid's concentration. One minimum so stands for the liquid's many arrangements. Bound waters may come off as it relaxes, which leaves more than 12 outer ones, and those further ones are subtracted at water's own chemical potential. The solute's conformation isn't searched again among the waters, so it may keep an inner hydrogen bond that they would really open. A free ligand, or an ion with only water's ligands, usually has the mean of two or three independent searches. Any CCSD(T) value with outer waters is ωB97M-V's, plus what CCSD(T) changes in the reaction without them, in which each proton is for this counted as H₃O⁺ less H₂O. There is none if a species has another form among the waters.", "free_energies": "All methods share the terms for nuclear motion: a rigid rotor with B3LYP-D4's unscaled harmonic vibrations, from differences of its forces, with Grimme's free-rotor entropy for modes under about 100 cm⁻¹. Small imaginary wavenumbers, which waters' nearly free turns often give, count as real. The terms include the spin's multiplicity and the symmetry number, which for a complex and its clusters is that of its donors on the nearest ideal polyhedron, halved if it's chiral and its ligand isn't. A linear complex has the whole molecule's, if that is larger. Other forms, conformers and orbital degeneracy aren't counted. Solutes are at 1 mol/L, and water is the pure liquid.", "stand_ins": "So it searched again, with a closed-shell element standing in for the centre, for the outer waters of [TaCl(OH)₄(H₂O)], and for the outer waters of [TaCl₂(OH)₃(H₂O)]. DFT relaxed both results with the real element, and the second was taken if it was clearly lower or a new form.", "energies": "Final energies are single points by PySCF, in the def2-TZVPD basis with density fitting, in SMD's continuum of water at 25 °C, with SMD18's radii for Br and I and at least 2 Å for each metal. Elements past Kr have def2's scalar-relativistic core potentials, and there is no other relativity, no spin–orbit coupling and no counterpoise correction. The second continuum is C-PCM, with 1.2 times the van der Waals radii (1.32 Å for H, and at least 2.4 Å for metals) and no surface tensions. The values in a vacuum are on the same structures. There most ions with two or more negative charges don't bind their last electrons, which only the basis holds in. CCSD(T) is a composite estimate of its basis limit in a vacuum, with ωB97M-V's solvation energy added: Hartree–Fock in quadruple zeta, MP2's correlation extrapolated from triple and quadruple zeta (both by PySCF), and Psi4's DLPNO-CCSD(T) less its local MP2 in triple zeta, with its normal cut-offs, but for a tight one on pairs and looser ones on triples. The bases are jun-cc-pV(n+d)Z for H, B to F and Al to Cl, cc-pwCVnZ for the d block, and aug-cc-pwCVnZ less its highest diffuse shell for the heavier p block, with core potentials from Cu on. The d block's outer cores and the heavier p block's d shells are correlated, and other cores are frozen. On 14 small reactions of ours, the local approximation was 0.014 eV (0.6% of their mean size) from canonical CCSD(T) on average, and at most 0.04 eV (3%), and bound every complex a little too weakly. The local approximation can err more for a metal's oxo ions than for other species. On seven such reactions it was within 0.04 eV of canonical CCSD(T) for four, and off by 1.0, 2.2 and 2.3 powers of ten for the rest, the last being for HMnO₄'s pKa with no outer waters, which it puts at −2.0 against the canonical −4.3 (about 50% off).", "water": "With outer waters, a water molecule's chemical potential is the step from (H₂O)₁₂ to (H₂O)₁₃, by the means of about 16 searches of each. Without them, it's that of one molecule in the continuum, at 55.34 mol/L.", "protons": "With outer waters, the proton's chemical potential is calculated, as the step from (H₂O)₁₂ to H⁺(H₂O)₁₂. Without them it isn't calculated: its hydration free energy is −1112.5 kJ/mol, which Tissandier and colleagues derived from measurements (as given by Kelly, Cramer and Truhlar, J. Phys. Chem. B 111, 408).", "properties": "Charges, spins and Wiberg's bond orders are of ωB97M-V's orbitals in SMD, in intrinsic atomic orbitals that are built on the free atoms' Hartree–Fock orbitals. The frontier levels are that calculation's too, where the lowest empty one is often a diffuse state, and the dipole is about the centre of mass.", "tests": "Of 464 species that were searched again with twice the starts, 13 came out over 14 kJ/mol lower with outer waters, which is 2.5 powers of ten in a constant, and 13 as much higher. The largest fall was 25 kJ/mol. Of 925 searches of outer waters on ions that had several, 1 ended over 25 kJ/mol above their middle one, or the lower of two. Such a stray is left out, but wouldn't be noticed in a complex with a ligand, which nearly always has only one. In 189 reactions with no outer waters, ωB97M-V/def2-QZVPPD was 2.9 kJ/mol from the main method on average (4.2% of their free energies' mean size). In 189 reactions with no outer waters, ωB97M-V by Psi4 was 0.9 kJ/mol from the main method on average (1.3% of their free energies' mean size).", "runs": "The runs below include those on rival forms, whose warnings needn't apply to the forms that are used."}, "results": [{"model": "with 12 outer waters", "equation": "[TaCl(OH)₄(H₂O)] + Cl⁻ + H⁺ ⇌ [TaCl₂(OH)₃(H₂O)] + H₂O", "known_error": "We found too few measured constants of this sort to check it. As a rough guide, this is the check of our binding constants. Against 553 binding constants that were measured, or follow from measured constants, ωB97M-V's values with 12 outer waters were 2.5 powers of ten off on average (50% of their mean size), with a mean error of +1.8.", "scatter": "Independent searches of one solute's outer waters scatter by about 6 kJ/mol, which here is a standard deviation of about 1.5 in the value.", "log₁₀ K of exchange": {"ωB97M-V": -4.3, "PBE0-D3(BJ)": -4.5, "r²SCAN-D4": -5.8, "CCSD(T)": -2.5}, "agreement": "The 4 methods agree in sign, and span 3.3, or 77% of ωB97M-V's value. They share the structures and the model of the water, whose errors aren't in that spread."}, {"model": "with no outer waters", "equation": "[TaCl(OH)₄(H₂O)] + Cl⁻ + H⁺ ⇌ [TaCl₂(OH)₃(H₂O)] + H₂O", "known_error": "We found too few measured constants of this sort to check it. As a rough guide, this is the check of our binding constants. Against 553 binding constants that were measured, or follow from measured constants, ωB97M-V's values with no outer waters were 9.3 powers of ten off on average (185% of their mean size), with a mean error of +9.3.", "log₁₀ K of exchange": {"ωB97M-V": 2.3, "PBE0-D3(BJ)": 5.8, "r²SCAN-D4": 4.3, "LC-ωPBE-D3(BJ)": 5.8, "CCSD(T)": 5.8}, "agreement": "The 5 methods agree in sign, and span 3.5, or 152% of ωB97M-V's value. They share the structures and the model of the water, whose errors aren't in that spread.", "in_another_continuum": {"ωB97M-V in C-PCM": -1.4}}], "free_energy's_parts_kJ_per_mol": {"ωB97M-V energy in a vacuum": -1415.2, "ωB97M-V SMD solvation": 252.4, "the protons' cited hydration": 1112.5, "B3LYP-D4 nuclear motion, with spin and symmetry": 37.2, "total with no outer waters": -13.1, "ωB97M-V change to the model with outer waters": 37.9, "total with 12 outer waters": 24.8}, "species": [{"species": "[TaCl(OH)₄(H₂O)]", "spin": "singlet", "coordination_number": 6, "shape": "octahedral", "opposite_each_other": ["Cl and OH", "H₂O and OH", "OH and OH"], "bonds_to_the_centre": [{"donor": "Cl", "B3LYP-D4_lengths_Å": [2.531], "ωB97M-V_bond_orders": [0.56]}, {"donor": "OH", "B3LYP-D4_lengths_Å": [1.91, 1.927, 1.939, 1.939], "ωB97M-V_bond_orders": [0.99, 0.91, 0.9, 0.89]}, {"donor": "H₂O", "B3LYP-D4_lengths_Å": [2.286], "ωB97M-V_bond_orders": [0.29]}], "ωB97M-V_charges_e": {"Ta": 1.91, "Cl": -0.6, "OH, on average": -0.38, "H₂O": 0.19}, "most_positive_proton": {"on": "O", "ωB97M-V_charge_e": 0.443, "B3LYP-D4_bond_length_Å": 0.972}, "ωB97M-V_levels_eV": {"highest filled": -10.162, "lowest empty": 0.64}, "ωB97M-V_dipole_D": 7.53, "ωB97M-V_SMD_solvation_energy_kJ_per_mol": -120.4, "CCSD_T1_diagnostic": 0.0178, "B3LYP-D4_zero_point_energy_kJ_per_mol": 200.3, "symmetry_number": 1, "searched": {"relaxations by the learned potential": 264, "constitutions ranked by DFT": 17, "forms that DFT began to relax": 7}, "its_clusters_with_outer_waters": [{"hydrogen_bonds_given_to_the_outer_waters": 6, "hydrogen_bonds_taken_from_them": 4, "ωB97M-V_charge_on_them_e": 0.23, "B3LYP-D4_bonds_to_the_centre_Å": {"Cl": [2.537], "OH": [1.893, 1.945, 1.946, 1.964], "H₂O": [2.22]}, "ωB97M-V_chemical_potential_less_that_with_no_outer_waters_kJ_per_mol": -11.7}]}, {"species": "Cl⁻", "spin": "singlet", "ωB97M-V_most_negative_donor's_charge_e": -1.0, "ωB97M-V_levels_eV": {"highest filled": -8.9, "lowest empty": 2.17}, "ωB97M-V_dipole_D": 0.0, "ωB97M-V_SMD_solvation_energy_kJ_per_mol": -269.7, "CCSD_T1_diagnostic": 0.0066, "B3LYP-D4_zero_point_energy_kJ_per_mol": 0.0, "symmetry_number": 1, "its_clusters_with_outer_waters": [{"hydrogen_bonds_given_to_the_outer_waters": 0, "hydrogen_bonds_taken_from_them": 4, "ωB97M-V_charge_on_them_e": -0.25, "ωB97M-V_chemical_potential_less_that_with_no_outer_waters_kJ_per_mol": -32.2}, {"hydrogen_bonds_given_to_the_outer_waters": 0, "hydrogen_bonds_taken_from_them": 4, "ωB97M-V_charge_on_them_e": -0.27, "ωB97M-V_chemical_potential_less_that_with_no_outer_waters_kJ_per_mol": -30.5}, {"hydrogen_bonds_given_to_the_outer_waters": 0, "hydrogen_bonds_taken_from_them": 4, "ωB97M-V_charge_on_them_e": -0.26, "ωB97M-V_chemical_potential_less_that_with_no_outer_waters_kJ_per_mol": -31.9}]}, {"species": "[TaCl₂(OH)₃(H₂O)]", "spin": "singlet", "coordination_number": 6, "shape": "octahedral", "opposite_each_other": ["Cl and OH", "Cl and OH", "H₂O and OH"], "bonds_to_the_centre": [{"donor": "Cl", "B3LYP-D4_lengths_Å": [2.452, 2.477], "ωB97M-V_bond_orders": [0.68, 0.64]}, {"donor": "OH", "B3LYP-D4_lengths_Å": [1.875, 1.904, 1.918], "ωB97M-V_bond_orders": [1.08, 0.99, 0.94]}, {"donor": "H₂O", "B3LYP-D4_lengths_Å": [2.267], "ωB97M-V_bond_orders": [0.31]}], "ωB97M-V_charges_e": {"Ta": 1.8, "Cl, on average": -0.53, "OH, on average": -0.31, "H₂O": 0.2}, "most_positive_proton": {"on": "O", "ωB97M-V_charge_e": 0.448, "B3LYP-D4_bond_length_Å": 0.972}, "ωB97M-V_levels_eV": {"highest filled": -10.153, "lowest empty": 0.389}, "ωB97M-V_dipole_D": 7.42, "ωB97M-V_SMD_solvation_energy_kJ_per_mol": -106.9, "CCSD_T1_diagnostic": 0.0175, "B3LYP-D4_zero_point_energy_kJ_per_mol": 166.2, "symmetry_number": 1, "searched": {"relaxations by the learned potential": 264, "constitutions ranked by DFT": 23, "forms that DFT began to relax": 6}, "other_forms": [{"form": "[TaOCl₂(OH)(H₂O)₂]", "spin": "singlet", "shape": "octahedral", "donors": {"Cl": 2, "O": 1, "OH": 1, "H₂O": 2}, "free_energy_above_it_with_no_outer_waters_kJ_per_mol": {"ωB97M-V": 8.7, "PBE0-D3(BJ)": 7.6, "r²SCAN-D4": 9.5, "LC-ωPBE-D3(BJ)": 11.5}}], "B3LYP-D4_harmonic_wavenumbers_cm⁻¹": "12 79 118 125 142 157 163 172 207 209 218 237 266 276 290 312 321 394 414 480 626 653 663 719 1570 3732 3801 3807 3808 3822", "B3LYP-D4_atoms_Å": "Ta 0.000 0.000 0.000; Cl -2.305 -0.809 0.212; Cl 0.595 -2.385 -0.311; O -0.081 0.350 -1.840; O 1.863 0.281 0.363; O -0.524 1.734 0.587; O -0.028 -0.548 2.200; H 0.381 0.164 -2.670; H 2.571 -0.375 0.451; H -0.726 2.087 1.467; H -0.677 -1.169 2.571; H 0.822 -0.732 2.635", "forms_compared_with_outer_waters": {"about": "Each is from its own search, and as DFT left it. Their free energies are by ωB97M-V and the learned potential's vibrations, and are unsure by about 10 kJ/mol. ", "forms": [{"form": "[TaCl₂(OH)₃(H₂O)]", "spin": "singlet", "shape": "octahedral", "donors": {"Cl": 2, "OH": 3, "H₂O": 1}, "free_energy_kJ_per_mol": 0}, {"form": "[TaOCl₂(OH)(H₂O)₂]", "spin": "singlet", "shape": "octahedral", "donors": {"Cl": 2, "O": 1, "OH": 1, "H₂O": 2}, "free_energy_kJ_per_mol": 5}]}, "its_clusters_with_outer_waters": [{"hydrogen_bonds_given_to_the_outer_waters": 5, "hydrogen_bonds_taken_from_them": 4, "ωB97M-V_charge_on_them_e": 0.31, "B3LYP-D4_bonds_to_the_centre_Å": {"Cl": [2.475, 2.52], "OH": [1.871, 1.901, 1.925], "H₂O": [2.199]}, "ωB97M-V_chemical_potential_less_that_with_no_outer_waters_kJ_per_mol": -7.3}], "the_first_cluster's_B3LYP-D4_atoms_Å": "Ta 0.000 0.000 0.000; Cl -2.068 -1.350 0.155; Cl 1.162 -2.174 -0.525; O -0.315 0.406 -1.799; O 1.770 0.724 0.223; O -0.830 1.557 0.708; O 0.143 -0.693 2.082; H -0.882 1.043 -2.335; H 2.686 0.337 0.158; H -0.726 2.024 1.593; H -0.103 -1.608 2.450; H 0.927 -0.394 2.624; O -1.670 0.625 3.871; H -1.208 0.157 3.147; H -1.324 1.536 3.781; O 2.205 2.437 2.329; H 2.944 3.042 2.171; H 2.064 1.946 1.482; O 2.269 0.007 3.534; H 2.103 0.008 4.488; H 2.385 0.951 3.264; O 4.264 -0.250 0.161; H 4.161 -0.944 0.850; H 4.871 0.401 0.546; O -1.140 3.831 -0.826; H -0.252 4.126 -1.082; H -0.989 2.998 -0.318; O -0.441 2.967 2.912; H 0.538 2.961 2.811; H -0.759 3.833 2.556; O -1.494 5.168 1.645; H -0.985 5.993 1.655; H -1.404 4.823 0.727; O 3.247 -2.115 2.007; H 2.552 -2.174 1.323; H 2.952 -1.381 2.592; O -1.799 2.195 -2.992; H -1.644 2.911 -2.330; H -1.440 2.533 -3.827; O -0.969 -1.416 5.585; H -1.180 -0.583 5.099; H -0.168 -1.217 6.092; O -0.418 -2.910 3.297; H 0.435 -3.397 3.405; H -0.593 -2.486 4.171; O 2.032 -4.184 3.439; H 2.577 -3.499 2.985; H 2.397 -4.244 4.335"}], "run_times": ["a search by a learned potential (OrbMol-v2, with a cheap continuum), with single points by B3LYP-D4 in C-PCM water in PySCF, 3 runs (3 to 19 atoms): 18 to 196 s each on 8 vCPUs (AMD EPYC).", "relaxation of the likeliest forms by B3LYP-D4 in C-PCM water, in PySCF, 3 runs (13 to 15 atoms): 70 to 474 s each on 8 vCPUs (AMD EPYC).", "a search by a learned potential (OrbMol-v2, with a cheap continuum), with single points and forces by B3LYP-D4 in C-PCM water in PySCF, 2 runs (16 to 18 atoms): 213 to 233 s each on 8 vCPUs (AMD EPYC).", "relaxation of the likeliest forms by B3LYP-D4 in C-PCM water, in PySCF (3 atoms): 17 s on 4 vCPUs (AMD EPYC).", "vibrations by B3LYP-D4 in C-PCM water, in PySCF (3 atoms): 5 s on 4 vCPUs (AMD EPYC).", "def2-TZVPD single points in PySCF, in four functionals in SMD water, and in ωB97M-V also in C-PCM and a vacuum, 11 runs (1 to 13 atoms): 9 to 262 s each on 4 vCPUs (AMD EPYC, Intel Xeon).", "vibrations by B3LYP-D4 in C-PCM water, in PySCF, 3 runs (12 to 13 atoms): 98 to 157 s each on 16 vCPUs (AMD EPYC).", "a search for forms with more bound waters by a learned potential (OrbMol-v2, with a cheap continuum), with single points by B3LYP-D4 in C-PCM water in PySCF, 2 runs (15 to 16 atoms): 34 to 44 s each on 8 vCPUs (AMD EPYC).", "a search of outer waters by a learned potential (OrbMol-v2, with a cheap continuum), 6 runs (37 to 49 atoms): 419 to 774 s each on 32 vCPUs (AMD EPYC, Intel Xeon).", "relaxation with outer waters by B3LYP-D4 in C-PCM water, in PySCF, 9 runs (37 to 49 atoms): 310 to 1,340 s each on 16 vCPUs (AMD EPYC, Intel Xeon).", "a search of outer waters by a learned potential (OrbMol-v2, with a cheap continuum), with a closed-shell stand-in for the centre, 3 runs (48 to 49 atoms): 1,104 to 1,550 s each on 32 vCPUs (AMD EPYC).", "vibrations with outer waters by B3LYP-D4 in C-PCM water, in PySCF, 7 runs (37 to 49 atoms): 642 to 2,255 s each on 32 vCPUs (AMD EPYC).", "def2-TZVPD single points in PySCF, in three functionals in SMD water, 3 runs (48 to 49 atoms): 954 to 1,197 s each on 16 vCPUs (AMD EPYC, Intel Xeon).", "single point by B3LYP-D4 in C-PCM water, in PySCF (1 atoms): 11 s on 4 vCPUs (AMD EPYC).", "def2-TZVPD single points in PySCF, in three functionals in SMD water, 3 runs (37 atoms): 535 to 639 s each on 8 vCPUs (AMD EPYC, Intel Xeon)."]}